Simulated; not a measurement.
{"material": "Ta₂B on Ga₂AsSb(001)", "family": "metallic compounds on III–V and II–VI semiconductors", "design": {"semiconductor": "Ga2AsSb", "face": "(001)", "contact": "Ta2B"}, "name": "Ta₂B on Ga₂AsSb(001)", "semiconductor": "Ga2AsSb", "semiconductor_face": "(001)", "contact": "Ta2B", "contact_structure": "relaxed from COD 1511330", "contact_space_group": "I4/mcm", "spin": "none, so any magnetic order is left out", "terminating_element": null, "segregated_element": null, "method": "Periodic cells of alternating semiconductor and contact, each with two interfaces and its own orientation of the contact, which takes the strain. The learned potential PET-MAD chose each cell's endings and arrangement. Our DFT code then relaxed all but the semiconductor's middle in r²SCAN (PAW, 480 eV). A barrier joins r²SCAN's Fermi level to the bulk's HSE06 band edges through the electrostatic potential in that middle, with spin–orbit coupling in the valence edge. It and the interface energy are means of the cell's two interfaces. The interface energy is against the bulk semiconductor and the strained contact, whose strain energy is the learned potential's, at the chemical potentials given, which are in the middle of any range that is left free, and against the pure element for any added atoms. That with no reservoir has each cell at the potentials that favour it least, of those that the two crystals allow with the difference between the two mixed elements held as given. A relaxation has settled once its forces are under 0.12 eV/Å and the next step promises under 0.03 eV, or once they are under 0.35 eV/Å and two steps have gained under 0.03 eV.", "check_against_measurements": {"summary": "This method failed its comparison with measurements on such contacts. Against 47 published barriers of cleanly laid contacts on III–V crystals, nearly all pure metals and two on an antimony-covered face, it was 0.30 eV off (root mean square), and 0.19 eV too low on average. The difference between two contacts on one crystal was 0.22 eV off, which is worse than the 0.17 eV of predicting none, though the difference between two semiconductors under one metal did beat that. These compounds, the ordered alloys and interface energies are unchecked. So these values are this method's, and aren't known to be a real contact's.", "properties": {}}, "notes": ["arsenic's chemical potential is against its layers as r²SCAN relaxed them, which lie much further apart than in grey arsenic", "every interface is clean and at 0 K; the search lets the outer 3 to 4 Å of each crystal mix, which for a reactive metal can take up most or all of the contact, as that may be only 11 Å thick", "the search is short and can miss the lowest arrangement, and the barriers have no image lowering or band bending", "the k-mesh is shifted to leave out the zone's centre, so states at a band's very edge aren't sampled; a negative barrier means that the Fermi level lies in the band, and its size is rough", "VASP supplied the band edges' small steps from the k-mesh to the true extrema, and the spin–orbit shift", "the two mixed elements' chemical potentials differ as the energies of formation of GaAs and GaSb do, or as nearly as the contact allows", "Ga₂AsSb is an ordered crystal, which stands for the alloy with equal parts", "a parent compound's calculated gap is 0.2 to 0.4 eV too narrow, so this crystal's is probably narrower than the real alloy's"], "caution": "Some of these results are doubtful; see the notes after them.", "electron_barrier_eV": 0.16, "hole_barrier_eV": 0.26, "hse06_band_gap_eV": 0.41, "interface_energy_J_per_m2": 1.31, "interface_energy_with_no_reservoir_J_per_m2": 1.68, "values_are": "means over the cells", "cells_without_a_result": 0, "barrier_standard_error_eV": 0.08, "barrier_standard_error_is": "from the 0.14 eV by which such a contact's cells usually scatter", "chemical_potentials_against_the_elements_eV": {"Ga": -0.2, "As": -0.63, "Sb": -0.2, "Ta": -0.44, "B": -0.88}, "cells": [{"contact_face": "(001)", "contact_strains_percent": [2.1, 2.1], "area_angstrom2": 69.7, "formula": "As20B20Ga32Sb16Ta48", "electron_barrier_eV": 0.18, "hole_barrier_eV": 0.23, "interface_energy_J_per_m2": 1.08, "rough_electron_barriers_at_the_semiconductors_upper_and_lower_faces_from_the_field_in_its_middle_eV": [0.39, -0.03], "k_mesh": [4, 4, 1], "largest_force_eV_per_angstrom": 0.068, "relaxation_settled": true, "thickest_mixed_layer_angstrom": 0.0, "contact_atoms": 68, "contact_atoms_over_3.6_angstrom_from_the_semiconductors": 44, "structure_from_the_learned_potential": {"lattice_angstrom": [[8.351, 0.0, 0.0], [0.0, 8.351, 0.0], [-0.057, 1.835, 38.741]], "species": ["Ta", "Ta", "Ta", "Ta", "Ta", "Ta", "Ta", "Ta", "B", "B", "B", "B", "Ta", "Ta", "Ta", "Ta", "Ta", "Ta", "Ta", "Ta", "As", "As", "As", "As", "Ga", "Ga", "Ga", "Ga", "Sb", "Sb", "Sb", "Sb", "Ga", "Ga", "Ga", "Ga", "As", "As", "As", "As", "Ga", "Ga", "Ga", "Ga", "Sb", "Sb", "Sb", "Sb", "Ga", "Ga", "Ga", "Ga", "As", "As", "As", "As", "Ga", "Ga", "Ga", "Ga", "Sb", "Sb", "Sb", "Sb", "Ga", "Ga", "Ga", "Ga", "As", "As", "As", "As", "Ga", "Ga", "Ga", "Ga", "Sb", "Sb", "Sb", "Sb", "Ga", "Ga", "Ga", "Ga", "As", "As", "As", "As", "Ta", "Ta", "Ta", "Ta", "Ta", "Ta", "Ta", "Ta", "B", "B", "B", "B", "Ta", "Ta", "Ta", "Ta", "Ta", "Ta", "Ta", "Ta", "B", "B", "B", "B", "Ta", "Ta", "Ta", "Ta", "Ta", "Ta", "Ta", "Ta", "B", "B", "B", "B", "Ta", "Ta", "Ta", "Ta", "Ta", "Ta", "Ta", "Ta", "B", "B", "B", "B"], "cartesian_positions_angstrom": [[8.393, 3.707, -17.356], [4.111, 5.092, -17.357], [1.381, 6.436, -17.354], [8.272, 0.914, -17.338], [6.943, 6.551, -17.333], [4.227, 7.885, -17.328], [5.563, 2.248, -17.323], [2.766, 2.364, -17.341], [6.251, 4.403, -16.38], [2.069, 0.214, -16.387], [6.247, 0.222, -15.998], [2.074, 4.415, -16.122], [1.363, 2.276, -14.971], [6.965, 2.408, -14.983], [5.547, 6.388, -14.952], [4.063, 0.897, -14.957], [8.425, 7.895, -14.942], [4.18, 3.726, -14.96], [8.305, 5.051, -14.937], [2.741, 6.51, -14.932], [6.284, 0.207, -13.62], [2.059, 0.293, -13.24], [2.031, 4.197, -13.222], [6.375, 4.425, -13.091], [4.923, 2.334, -12.757], [4.203, 5.895, -12.692], [0.418, 6.43, -12.678], [1.746, 2.153, -11.517], [7.794, 2.088, -10.375], [4.089, 2.11, -10.279], [3.595, 6.23, -10.119], [0.698, 6.282, -10.069], [0.043, 4.032, -8.732], [0.091, 0.162, -8.721], [4.188, 0.019, -8.67], [4.157, 4.146, -8.618], [6.308, 8.315, -7.354], [6.29, 4.222, -7.334], [2.116, 0.058, -7.258], [2.075, 4.124, -7.249], [6.261, 6.273, -5.91], [6.263, 2.088, -5.948], [2.083, 6.268, -5.906], [2.092, 2.09, -5.851], [8.351, 6.264, -4.326], [0.0, 2.088, -4.326], [4.176, 6.264, -4.326], [4.176, 2.088, -4.326], [0.0, 0.0, -2.748], [0.0, 4.176, -2.748], [4.176, 0.0, -2.748], [4.176, 4.176, -2.748], [6.264, 8.351, -1.374], [6.264, 4.176, -1.374], [2.088, 0.0, -1.374], [2.088, 4.176, -1.374], [6.264, 6.264, 0.0], [6.264, 2.088, 0.0], [2.088, 6.264, 0.0], [2.088, 2.088, 0.0], [8.351, 6.264, 1.579], [0.0, 2.088, 1.579], [4.176, 6.264, 1.579], [4.176, 2.088, 1.579], [0.0, 0.0, 3.158], [0.0, 4.176, 3.158], [4.176, 0.0, 3.158], [4.176, 4.176, 3.158], [6.264, 8.351, 4.531], [6.264, 4.176, 4.531], [2.088, 0.0, 4.531], [2.088, 4.176, 4.531], [6.257, 6.261, 5.892], [6.264, 2.092, 5.939], [2.088, 6.267, 5.939], [2.082, 2.085, 5.892], [8.318, 6.252, 7.516], [4.142, 2.077, 7.516], [4.201, 6.257, 7.529], [8.377, 2.081, 7.529], [-0.038, -0.02, 9.28], [4.138, 4.156, 9.28], [0.032, 4.171, 9.296], [4.208, -0.005, 9.296], [2.028, 6.254, 10.231], [6.204, 2.078, 10.232], [6.194, 6.22, 10.512], [2.018, 2.045, 10.512], [1.291, -0.094, 11.779], [5.466, 4.082, 11.78], [-0.004, 5.515, 11.807], [4.172, 1.339, 11.807], [4.044, 6.96, 11.812], [-0.132, 2.785, 11.812], [6.903, 0.034, 11.758], [2.727, 4.21, 11.758], [6.195, 6.233, 12.886], [2.019, 2.057, 12.886], [6.192, 2.057, 13.244], [2.016, 6.232, 13.244], [6.883, 4.204, 14.175], [2.707, 0.028, 14.176], [4.045, 2.751, 14.176], [-0.13, 6.927, 14.176], [4.164, 5.541, 14.175], [-0.011, 1.365, 14.175], [5.505, -0.09, 14.176], [1.329, 4.085, 14.176], [2.017, 2.056, 15.623], [6.193, 6.232, 15.623], [2.017, 6.232, 15.146], [6.193, 2.056, 15.146], [2.714, 4.209, 16.584], [6.889, 0.035, 16.585], [1.32, -0.095, 16.584], [5.497, 4.08, 16.586], [4.039, 6.931, 16.584], [-0.137, 2.754, 16.585], [-0.005, 5.537, 16.586], [4.171, 1.363, 16.587], [2.018, 6.232, 18.026], [6.192, 2.057, 18.042], [2.018, 2.056, 17.542], [6.193, 6.232, 17.542], [2.714, 0.03, 18.992], [6.888, 4.211, 18.993], [1.323, 4.084, 18.993], [5.498, -0.096, 18.994], [4.039, 2.754, 18.996], [-0.132, 6.931, 18.992], [-0.005, 1.364, 18.993], [4.167, 5.537, 18.992], [2.018, 2.056, 20.445], [6.194, 6.233, 20.445], [2.019, 6.232, 19.986], [6.193, 2.056, 19.959]]}, "structure_relaxed_in_r2scan": {"lattice_angstrom": [[8.351, 0.0, 0.0], [0.0, 8.351, 0.0], [0.049, 1.902, 38.616]], "species": ["Ta", "Ta", "Ta", "Ta", "Ta", "Ta", "Ta", "Ta", "B", "B", "B", "B", "Ta", "Ta", "Ta", "Ta", "Ta", "Ta", "Ta", "Ta", "As", "As", "As", "As", "Ga", "Ga", "Ga", "Ga", "Sb", "Sb", "Sb", "Sb", "Ga", "Ga", "Ga", "Ga", "As", "As", "As", "As", "Ga", "Ga", "Ga", "Ga", "Sb", "Sb", "Sb", "Sb", "Ga", "Ga", "Ga", "Ga", "As", "As", "As", "As", "Ga", "Ga", "Ga", "Ga", "Sb", "Sb", "Sb", "Sb", "Ga", "Ga", "Ga", "Ga", "As", "As", "As", "As", "Ga", "Ga", "Ga", "Ga", "Sb", "Sb", "Sb", "Sb", "Ga", "Ga", "Ga", "Ga", "As", "As", "As", "As", "Ta", "Ta", "Ta", "Ta", "Ta", "Ta", "Ta", "Ta", "B", "B", "B", "B", "Ta", "Ta", "Ta", "Ta", "Ta", "Ta", "Ta", "Ta", "B", "B", "B", "B", "Ta", "Ta", "Ta", "Ta", "Ta", "Ta", "Ta", "Ta", "B", "B", "B", "B", "Ta", "Ta", "Ta", "Ta", "Ta", "Ta", "Ta", "Ta", "B", "B", "B", "B"], "cartesian_positions_angstrom": [[8.33, 3.648, -17.294], [4.094, 5.027, -17.288], [1.336, 6.395, -17.299], [8.257, 0.86, -17.28], [6.904, 6.462, -17.278], [4.16, 7.822, -17.274], [5.518, 2.211, -17.276], [2.732, 2.283, -17.272], [6.207, 4.345, -16.29], [2.028, 0.14, -16.302], [6.206, 0.161, -16.093], [2.034, 4.37, -16.137], [1.297, 2.245, -14.967], [6.908, 2.315, -14.921], [5.526, 6.369, -14.908], [4.063, 0.819, -14.899], [8.336, 7.878, -14.887], [4.116, 3.662, -14.898], [8.273, 4.976, -14.893], [2.674, 6.442, -14.895], [6.247, 0.128, -13.439], [2.03, 0.313, -13.247], [1.966, 4.105, -13.192], [6.385, 4.384, -13.054], [4.959, 2.254, -12.748], [4.125, 5.719, -12.729], [0.491, 6.419, -12.721], [1.729, 2.106, -11.469], [7.767, 2.076, -10.359], [4.085, 2.12, -10.283], [3.572, 6.241, -10.176], [0.688, 6.27, -10.116], [0.046, 4.023, -8.728], [0.087, 0.15, -8.716], [4.188, 0.022, -8.689], [4.148, 4.171, -8.632], [6.304, 8.306, -7.344], [6.285, 4.228, -7.331], [2.118, 0.039, -7.264], [2.075, 4.128, -7.252], [6.257, 6.268, -5.905], [6.261, 2.09, -5.957], [2.088, 6.261, -5.912], [2.095, 2.082, -5.864], [8.351, 6.264, -4.326], [0.0, 2.088, -4.326], [4.176, 6.264, -4.326], [4.176, 2.088, -4.326], [0.0, 0.0, -2.748], [0.0, 4.176, -2.748], [4.176, 0.0, -2.748], [4.176, 4.176, -2.748], [6.264, 8.351, -1.374], [6.264, 4.176, -1.374], [2.088, 0.0, -1.374], [2.088, 4.176, -1.374], [6.264, 6.264, 0.0], [6.264, 2.088, 0.0], [2.088, 6.264, 0.0], [2.088, 2.088, 0.0], [8.351, 6.264, 1.579], [0.0, 2.088, 1.579], [4.176, 6.264, 1.579], [4.176, 2.088, 1.579], [0.0, 0.0, 3.158], [0.0, 4.176, 3.158], [4.176, 0.0, 3.158], [4.176, 4.176, 3.158], [6.264, 8.351, 4.531], [6.264, 4.176, 4.531], [2.088, 0.0, 4.531], [2.088, 4.176, 4.531], [6.262, 6.264, 5.907], [6.264, 2.088, 5.938], [2.086, 6.264, 5.938], [2.087, 2.088, 5.904], [8.328, 6.25, 7.53], [4.153, 2.076, 7.527], [4.194, 6.272, 7.534], [8.373, 2.092, 7.531], [0.006, -0.004, 9.256], [4.177, 4.169, 9.254], [-0.0, 4.167, 9.273], [4.183, 0.001, 9.274], [2.082, 6.238, 10.265], [6.259, 2.069, 10.237], [6.26, 6.237, 10.416], [2.085, 2.063, 10.418], [1.37, -0.057, 11.737], [5.544, 4.114, 11.738], [0.03, 5.526, 11.778], [4.21, 1.347, 11.781], [4.137, 6.957, 11.779], [-0.042, 2.78, 11.78], [6.97, 0.014, 11.738], [2.795, 4.186, 11.736], [6.26, 6.24, 12.953], [2.084, 2.064, 12.949], [6.262, 2.063, 13.169], [2.082, 6.241, 13.172], [6.946, 4.186, 14.147], [2.769, 0.012, 14.146], [4.138, 2.755, 14.146], [-0.038, 6.93, 14.15], [4.203, 5.551, 14.145], [0.027, 1.372, 14.151], [5.57, -0.058, 14.144], [1.396, 4.118, 14.142], [2.083, 2.065, 15.467], [6.255, 6.239, 15.466], [2.082, 6.24, 15.167], [6.257, 2.064, 15.164], [2.768, 4.183, 16.55], [6.942, 0.007, 16.549], [1.393, -0.053, 16.551], [5.565, 4.12, 16.548], [4.138, 6.926, 16.552], [-0.038, 2.754, 16.541], [0.02, 5.552, 16.547], [4.197, 1.376, 16.546], [2.083, 6.24, 17.879], [6.256, 2.065, 17.89], [2.083, 2.065, 17.589], [6.258, 6.24, 17.59], [2.784, -0.0, 18.937], [6.954, 4.18, 18.936], [1.394, 4.126, 18.944], [5.569, -0.053, 18.944], [4.144, 2.756, 18.945], [-0.028, 6.938, 18.935], [0.025, 1.377, 18.936], [4.195, 5.546, 18.946], [2.083, 2.062, 20.319], [6.256, 6.238, 20.314], [2.084, 6.239, 20.039], [6.257, 2.066, 20.021]]}}, {"contact_face": "(211)", "contact_strains_percent": [-0.1, -2.1], "area_angstrom2": 69.7, "formula": "As16B20Ga34Sb16Ta46", "electron_barrier_eV": 0.17, "hole_barrier_eV": 0.24, "interface_energy_J_per_m2": 1.44, "k_mesh": [4, 4, 1], "largest_force_eV_per_angstrom": 0.162, "relaxation_settled": true, "thickest_mixed_layer_angstrom": 0.5, "contact_atoms": 66, "contact_atoms_over_3.6_angstrom_from_the_semiconductors": 39, "structure_from_the_learned_potential": {"lattice_angstrom": [[-8.351, 0.0, 0.0], [-4.176, -8.351, 0.0], [-5.632, -3.025, 36.478]], "species": ["B", "B", "Ta", "Ta", "Ta", "Ta", "Ta", "Ta", "Ta", "Ta", "B", "B", "B", "Ta", "Ta", "Ga", "Ta", "Ta", "Ga", "Ta", "Ga", "Ta", "Ga", "Ga", "Sb", "Sb", "Sb", "Sb", "Ga", "Ga", "Ga", "Ga", "As", "As", "As", "As", "Ga", "Ga", "Ga", "Ga", "Sb", "Sb", "Sb", "Sb", "Ga", "Ga", "Ga", "Ga", "As", "As", "As", "As", "Ga", "Ga", "Ga", "Ga", "Sb", "Sb", "Sb", "Sb", "Ga", "Ga", "Ga", "Ga", "As", "As", "As", "As", "Ga", "Ga", "Ga", "Ga", "Sb", "Sb", "Sb", "Sb", "Ga", "Ga", "Ga", "Ga", "Ga", "As", "As", "As", "As", "Ta", "Ta", "B", "Ta", "Ta", "Ta", "Ta", "Ta", "Ta", "B", "B", "B", "B", "Ta", "Ta", "Ta", "Ta", "Ta", "Ta", "Ta", "Ta", "B", "B", "B", "B", "Ta", "Ta", "Ta", "Ta", "Ta", "Ta", "Ta", "Ta", "B", "B", "B", "B", "Ta", "Ta", "Ta", "Ta", "Ta", "Ta", "Ta", "Ta", "B", "B"], "cartesian_positions_angstrom": [[-1.034, -1.216, -15.661], [-7.316, -5.381, -15.651], [-11.211, -6.065, -15.542], [-4.962, -1.889, -15.498], [-2.222, -3.243, -15.241], [-8.522, -7.374, -15.157], [-5.718, -7.268, -15.212], [-7.757, -3.066, -15.161], [-7.194, -0.291, -14.851], [-5.08, -4.48, -14.886], [-8.998, -5.126, -14.836], [-2.738, -0.982, -14.789], [-3.121, -4.75, -13.638], [-0.899, -1.289, -13.288], [-7.23, -5.434, -13.265], [-5.097, -0.584, -13.087], [-4.452, -6.434, -12.88], [-3.412, -2.57, -12.822], [-9.238, -3.811, -12.809], [-9.961, -6.327, -12.732], [-6.994, -8.055, -12.701], [-6.447, -2.74, -12.58], [-7.228, -0.156, -12.009], [-5.878, -4.963, -11.016], [-8.477, -2.05, -10.455], [-8.277, -6.238, -10.359], [-4.545, -2.27, -10.295], [-3.555, -6.201, -10.191], [-4.175, -0.056, -8.786], [-8.431, -4.165, -8.709], [-8.276, -0.011, -8.694], [-4.186, -4.152, -8.531], [-10.437, -4.134, -7.227], [-6.327, -4.186, -7.272], [-10.39, -8.362, -7.298], [-2.077, -0.004, -7.373], [-10.432, -6.271, -5.904], [-6.279, -6.288, -5.923], [-6.261, -2.09, -5.902], [-2.082, -2.033, -5.902], [-8.351, -6.264, -4.326], [-4.176, -6.264, -4.326], [-4.176, -2.088, -4.326], [-8.351, -2.088, -4.326], [-8.351, -4.176, -2.748], [-4.176, -4.176, -2.748], [-4.176, 0.0, -2.748], [0.0, 0.0, -2.748], [-10.439, -4.176, -1.374], [-6.264, -4.176, -1.374], [-10.439, -8.351, -1.374], [-2.088, 0.0, -1.374], [-10.439, -6.264, 0.0], [-6.264, -6.264, 0.0], [-6.264, -2.088, 0.0], [-2.088, -2.088, 0.0], [-8.351, -6.264, 1.579], [-4.176, -6.264, 1.579], [-4.176, -2.088, 1.579], [-8.351, -2.088, 1.579], [-8.351, -4.176, 3.158], [-4.176, -4.176, 3.158], [-4.176, 0.0, 3.158], [0.0, 0.0, 3.158], [-10.439, -4.176, 4.531], [-6.264, -4.176, 4.531], [-10.439, -8.351, 4.531], [-2.088, 0.0, 4.531], [-10.452, -6.281, 5.949], [-6.503, -6.284, 5.848], [-6.245, -2.1, 5.93], [-1.928, -2.036, 5.924], [-4.39, -6.331, 7.31], [-4.054, -1.734, 7.391], [-8.423, -6.318, 7.642], [-8.236, -2.187, 7.661], [-4.176, -4.029, 8.49], [-8.624, -8.314, 9.417], [-8.319, -4.342, 9.451], [-6.892, -0.984, 9.742], [-4.252, -7.376, 9.723], [-5.942, -3.298, 10.068], [-2.795, -5.346, 10.12], [-1.872, -2.242, 10.516], [-6.361, -6.903, 11.216], [-10.252, -7.516, 11.683], [-3.968, -3.353, 11.83], [-8.46, -2.726, 11.868], [-3.478, -0.636, 12.039], [-9.683, -4.675, 12.06], [-0.542, -0.493, 12.008], [-6.991, -4.597, 12.048], [-6.28, -1.818, 12.381], [-4.108, -5.954, 12.471], [-1.793, -2.43, 12.719], [-8.282, -6.586, 12.644], [-10.597, -6.227, 13.893], [-4.412, -2.062, 13.919], [-6.239, -6.877, 14.018], [-8.29, -2.686, 14.148], [-11.835, -8.247, 14.377], [-5.584, -4.11, 14.382], [-9.045, -8.119, 14.324], [-2.781, -3.931, 14.362], [-2.151, -1.11, 14.702], [-8.402, -5.296, 14.724], [-6.055, -1.794, 14.807], [-3.984, -5.965, 14.835], [-8.644, -1.382, 16.248], [-6.54, -5.575, 16.227], [-4.199, -2.047, 16.354], [-10.462, -6.222, 16.346], [-7.022, -3.265, 16.657], [-4.941, -7.432, 16.642], [-7.728, -7.609, 16.695], [-9.815, -3.433, 16.726], [-6.392, -0.477, 16.986], [-4.294, -4.644, 17.01], [-1.949, -1.125, 17.13], [-8.207, -5.306, 17.134], [-4.537, -0.734, 18.515], [-10.796, -4.909, 18.551], [-8.44, -1.381, 18.664], [-6.344, -5.56, 18.659], [-2.922, -2.607, 18.97], [-9.197, -6.779, 18.928], [-3.635, -6.941, 19.024], [-5.712, -2.773, 19.024], [-6.457, -8.163, 19.277], [-8.545, -3.992, 19.302], [-6.197, -0.467, 19.421], [-4.106, -4.644, 19.454]]}, "structure_relaxed_in_r2scan": {"lattice_angstrom": [[-8.351, 0.0, 0.0], [-4.176, -8.351, 0.0], [-5.722, -3.017, 36.43]], "species": ["B", "B", "Ta", "Ta", "Ta", "Ta", "Ta", "Ta", "Ta", "Ta", "B", "B", "B", "Ta", "Ta", "Ga", "Ta", "Ta", "Ga", "Ta", "Ga", "Ta", "Ga", "Ga", "Sb", "Sb", "Sb", "Sb", "Ga", "Ga", "Ga", "Ga", "As", "As", "As", "As", "Ga", "Ga", "Ga", "Ga", "Sb", "Sb", "Sb", "Sb", "Ga", "Ga", "Ga", "Ga", "As", "As", "As", "As", "Ga", "Ga", "Ga", "Ga", "Sb", "Sb", "Sb", "Sb", "Ga", "Ga", "Ga", "Ga", "As", "As", "As", "As", "Ga", "Ga", "Ga", "Ga", "Sb", "Sb", "Sb", "Sb", "Ga", "Ga", "Ga", "Ga", "Ga", "As", "As", "As", "As", "Ta", "Ta", "B", "Ta", "Ta", "Ta", "Ta", "Ta", "Ta", "B", "B", "B", "B", "Ta", "Ta", "Ta", "Ta", "Ta", "Ta", "Ta", "Ta", "B", "B", "B", "B", "Ta", "Ta", "Ta", "Ta", "Ta", "Ta", "Ta", "Ta", "B", "B", "B", "B", "Ta", "Ta", "Ta", "Ta", "Ta", "Ta", "Ta", "Ta", "B", "B"], "cartesian_positions_angstrom": [[-0.911, -1.214, -15.677], [-7.192, -5.382, -15.625], [-11.111, -6.078, -15.535], [-4.869, -1.9, -15.51], [-2.132, -3.212, -15.218], [-8.429, -7.356, -15.154], [-5.623, -7.278, -15.186], [-7.671, -3.081, -15.137], [-7.088, -0.303, -14.813], [-4.942, -4.467, -14.826], [-8.93, -5.116, -14.8], [-2.673, -0.958, -14.758], [-2.98, -4.746, -13.606], [-0.81, -1.275, -13.3], [-7.139, -5.444, -13.225], [-4.975, -0.592, -13.093], [-4.324, -6.482, -12.893], [-3.269, -2.593, -12.771], [-9.134, -3.817, -12.818], [-9.856, -6.336, -12.714], [-6.872, -8.043, -12.679], [-6.346, -2.808, -12.61], [-7.119, -0.201, -11.978], [-5.812, -5.098, -10.958], [-8.549, -2.053, -10.501], [-8.263, -6.24, -10.342], [-4.527, -2.243, -10.314], [-3.521, -6.225, -10.142], [-4.184, -0.057, -8.773], [-8.43, -4.154, -8.721], [-8.315, -0.032, -8.71], [-4.206, -4.145, -8.556], [-10.447, -4.136, -7.239], [-6.335, -4.169, -7.269], [-10.412, -8.372, -7.307], [-2.087, -0.018, -7.357], [-10.435, -6.279, -5.914], [-6.284, -6.288, -5.929], [-6.261, -2.083, -5.901], [-2.083, -2.046, -5.898], [-8.351, -6.264, -4.326], [-4.176, -6.264, -4.326], [-4.176, -2.088, -4.326], [-8.351, -2.088, -4.326], [-8.351, -4.176, -2.748], [-4.176, -4.176, -2.748], [-4.176, 0.0, -2.748], [0.0, 0.0, -2.748], [-10.439, -4.176, -1.374], [-6.264, -4.176, -1.374], [-10.439, -8.351, -1.374], [-2.088, 0.0, -1.374], [-10.439, -6.264, 0.0], [-6.264, -6.264, 0.0], [-6.264, -2.088, 0.0], [-2.088, -2.088, 0.0], [-8.351, -6.264, 1.579], [-4.176, -6.264, 1.579], [-4.176, -2.088, 1.579], [-8.351, -2.088, 1.579], [-8.351, -4.176, 3.158], [-4.176, -4.176, 3.158], [-4.176, 0.0, 3.158], [0.0, 0.0, 3.158], [-10.439, -4.176, 4.531], [-6.264, -4.176, 4.531], [-10.439, -8.351, 4.531], [-2.088, 0.0, 4.531], [-10.46, -6.276, 5.955], [-6.525, -6.286, 5.846], [-6.227, -2.102, 5.948], [-1.912, -2.042, 5.931], [-4.402, -6.394, 7.304], [-4.032, -1.772, 7.41], [-8.441, -6.357, 7.649], [-8.219, -2.223, 7.68], [-4.185, -4.084, 8.469], [-8.636, -8.377, 9.438], [-8.221, -4.392, 9.443], [-6.929, -0.991, 9.732], [-4.209, -7.332, 9.746], [-5.898, -3.282, 10.073], [-2.786, -5.317, 10.132], [-1.915, -2.174, 10.508], [-6.276, -6.877, 11.141], [-10.247, -7.488, 11.635], [-3.97, -3.298, 11.838], [-8.426, -2.69, 11.852], [-3.477, -0.558, 12.054], [-9.672, -4.623, 12.046], [-0.523, -0.474, 11.988], [-6.994, -4.599, 12.04], [-6.258, -1.79, 12.394], [-4.089, -5.917, 12.493], [-1.808, -2.378, 12.734], [-8.392, -6.527, 12.719], [-10.449, -6.224, 13.8], [-4.335, -2.041, 13.889], [-6.259, -6.851, 13.971], [-8.301, -2.665, 14.134], [-11.837, -8.188, 14.361], [-5.576, -4.034, 14.362], [-9.047, -8.126, 14.34], [-2.765, -3.944, 14.371], [-2.127, -1.076, 14.728], [-8.382, -5.261, 14.746], [-6.099, -1.753, 14.828], [-4.094, -5.922, 14.878], [-8.575, -1.36, 16.208], [-6.44, -5.563, 16.157], [-4.197, -2.032, 16.325], [-10.466, -6.224, 16.295], [-7.013, -3.272, 16.655], [-4.929, -7.439, 16.645], [-7.711, -7.557, 16.668], [-9.806, -3.375, 16.701], [-6.374, -0.465, 16.998], [-4.27, -4.628, 17.019], [-1.998, -1.09, 17.15], [-8.282, -5.273, 17.163], [-4.463, -0.736, 18.47], [-10.715, -4.912, 18.482], [-8.442, -1.365, 18.638], [-6.358, -5.547, 18.618], [-2.914, -2.633, 18.954], [-9.188, -6.803, 18.917], [-3.619, -6.91, 19.009], [-5.702, -2.737, 18.993], [-6.435, -8.14, 19.276], [-8.531, -3.967, 19.296], [-6.228, -0.45, 19.448], [-4.16, -4.623, 19.473]]}}, {"contact_face": "(110)", "contact_strains_percent": [3.0, 2.1], "area_angstrom2": 104.6, "formula": "As25B30Ga48Sb24Ta68", "electron_barrier_eV": 0.12, "hole_barrier_eV": 0.29, "interface_energy_J_per_m2": 1.41, "k_mesh": [4, 2, 1], "largest_force_eV_per_angstrom": 0.115, "relaxation_settled": true, "thickest_mixed_layer_angstrom": 0.3, "contact_atoms": 98, "contact_atoms_over_3.6_angstrom_from_the_semiconductors": 64, "structure_from_the_learned_potential": {"lattice_angstrom": [[-8.351, 0.0, 0.0], [-4.176, -12.527, 0.0], [0.037, -4.485, 36.961]], "species": ["Ta", "Ta", "Ta", "Ta", "Ta", "B", "B", "B", "B", "B", "B", "B", "B", "B", "B", "Ta", "Ta", "Ta", "Ta", "Ta", "Ga", "Ta", "Ta", "Ta", "Ta", "Ta", "Ta", "Ta", "Ta", "Ta", "Ga", "Ga", "As", "Ga", "Ga", "Sb", "Sb", "Sb", "Sb", "Sb", "Sb", "Ga", "Ga", "Ga", "Ga", "Ga", "Ga", "As", "As", "As", "As", "As", "As", "Ga", "Ga", "Ga", "Ga", "Ga", "Ga", "Sb", "Sb", "Sb", "Sb", "Sb", "Sb", "Ga", "Ga", "Ga", "Ga", "Ga", "Ga", "As", "As", "As", "As", "As", "As", "Ga", "Ga", "Ga", "Ga", "Ga", "Ga", "Sb", "Sb", "Sb", "Sb", "Sb", "Sb", "Ga", "Ga", "Ga", "Ga", "Ga", "Ga", "As", "As", "As", "As", "As", "As", "Ga", "Ga", "Ga", "Ga", "Ga", "Ga", "Sb", "Sb", "Sb", "Sb", "Sb", "Sb", "Ga", "Ga", "Ga", "Ga", "Ga", "Ga", "Ga", "As", "As", "As", "As", "As", "Ta", "Ta", "Ta", "Ta", "Ta", "Ta", "As", "Ta", "Ta", "Ta", "Ta", "Ta", "Ta", "Ta", "Ta", "B", "B", "B", "B", "B", "B", "B", "B", "B", "B", "Ta", "Ta", "Ta", "Ta", "Ta", "Ta", "Ta", "Ta", "Ta", "Ta", "Ta", "Ta", "Ta", "Ta", "Ta", "Ta", "Ta", "Ta", "Ta", "Ta", "B", "B", "B", "B", "B", "B", "B", "B", "B", "B", "Ta", "Ta", "Ta", "Ta", "Ta", "Ta", "Ta", "Ta", "Ta", "Ta", "Ta", "Ta", "Ta", "Ta", "Ta"], "cartesian_positions_angstrom": [[-10.279, -8.333, -15.808], [-6.212, -5.837, -15.716], [-6.213, -10.837, -15.705], [-2.047, -3.349, -15.697], [-6.223, -0.804, -15.691], [-4.061, -6.772, -15.147], [-4.065, -9.9, -15.139], [-4.037, -4.881, -15.054], [-4.056, -1.798, -15.034], [-8.229, -2.362, -15.036], [-4.04, -11.798, -15.047], [-8.186, -7.347, -15.051], [-8.186, -9.322, -15.049], [-8.229, -4.318, -15.027], [-8.23, -12.364, -15.023], [-1.871, -0.816, -14.376], [-6.044, -3.342, -14.379], [-5.98, -8.333, -14.357], [-10.22, -10.783, -14.339], [-10.219, -5.891, -14.343], [-3.359, -8.338, -13.459], [-3.39, -3.35, -13.18], [-7.566, -0.805, -13.18], [-7.552, -5.853, -13.142], [-7.557, -10.823, -13.139], [-9.016, -8.332, -13.103], [-4.73, -5.936, -13.029], [-4.736, -10.737, -13.022], [-4.802, -0.832, -13.004], [-8.976, -3.323, -13.008], [-2.06, -0.884, -11.825], [-6.235, -3.252, -11.824], [-6.56, -8.353, -11.847], [-10.492, -11.319, -11.709], [-2.13, -5.367, -11.713], [-8.336, -6.182, -10.348], [-4.129, -2.106, -10.358], [-8.32, -2.054, -10.359], [-8.344, -10.519, -10.343], [-4.28, -6.215, -10.248], [-4.292, -10.471, -10.241], [-8.38, -8.349, -8.743], [-4.122, -8.341, -8.693], [-8.372, -4.154, -8.649], [-8.368, -12.541, -8.644], [-4.16, -4.179, -8.627], [-12.509, -12.511, -8.624], [-10.422, -8.346, -7.3], [-2.085, -4.146, -7.266], [-6.262, -8.347, -7.359], [-6.266, -4.142, -7.284], [-10.436, -12.548, -7.263], [-6.264, -12.552, -7.28], [-10.437, -10.426, -5.907], [-10.437, -6.265, -5.907], [-6.264, -10.42, -5.928], [-6.265, -6.273, -5.929], [-6.265, -2.091, -5.885], [-2.089, -2.077, -5.885], [-8.351, -10.439, -4.326], [-8.351, -6.264, -4.326], [-4.176, -10.439, -4.326], [-4.176, -6.264, -4.326], [-4.176, -2.088, -4.326], [-8.351, -2.088, -4.326], [-8.351, -8.351, -2.748], [-8.351, -4.176, -2.748], [-4.176, -8.351, -2.748], [-4.176, -4.176, -2.748], [-8.351, -12.527, -2.748], [0.0, 0.0, -2.748], [-10.439, -8.351, -1.374], [-2.088, -4.176, -1.374], [-6.264, -8.351, -1.374], [-6.264, -4.176, -1.374], [-10.439, -12.527, -1.374], [-6.264, -12.527, -1.374], [-10.439, -10.439, 0.0], [-10.439, -6.264, 0.0], [-6.264, -10.439, 0.0], [-6.264, -6.264, 0.0], [-6.264, -2.088, 0.0], [-2.088, -2.088, 0.0], [-8.351, -10.439, 1.579], [-8.351, -6.264, 1.579], [-4.176, -10.439, 1.579], [-4.176, -6.264, 1.579], [-4.176, -2.088, 1.579], [-8.351, -2.088, 1.579], [-8.351, -8.351, 3.158], [-8.351, -4.176, 3.158], [-4.176, -8.351, 3.158], [-4.176, -4.176, 3.158], [-8.351, -12.527, 3.158], [0.0, 0.0, 3.158], [-10.439, -8.351, 4.531], [-2.088, -4.176, 4.531], [-6.264, -8.351, 4.531], [-6.264, -4.176, 4.531], [-10.439, -12.527, 4.531], [-6.264, -12.527, 4.531], [-10.442, -10.441, 5.826], [-10.418, -6.257, 5.91], [-6.299, -10.418, 5.925], [-6.169, -6.272, 5.928], [-6.305, -2.092, 5.915], [-2.12, -2.099, 5.965], [-4.121, -10.427, 7.421], [-8.297, -6.233, 7.44], [-8.453, -10.43, 7.484], [-4.09, -6.323, 7.583], [-4.264, -2.124, 7.557], [-8.355, -2.164, 7.569], [-0.065, 0.023, 9.014], [-8.531, -8.281, 9.082], [-8.368, -12.518, 9.113], [-4.289, -4.224, 9.248], [-3.941, -8.482, 9.219], [-8.443, -4.278, 9.257], [-6.284, -11.531, 10.228], [-6.35, -9.135, 10.224], [-10.468, -12.118, 10.513], [-2.461, -2.843, 10.619], [-6.083, -5.562, 10.674], [-10.217, -7.107, 10.658], [-8.858, -10.284, 11.745], [-4.663, -7.734, 11.778], [-0.48, -0.286, 11.802], [-8.762, -5.022, 11.859], [-4.897, -2.926, 11.899], [-3.423, -0.437, 11.954], [-7.516, -2.497, 11.965], [-11.647, -10.245, 11.996], [-7.609, -7.668, 11.983], [-3.283, -5.232, 12.018], [-6.028, -10.306, 12.932], [-6.017, -0.328, 13.084], [-1.738, -2.792, 13.145], [-10.2, -7.784, 13.159], [-5.977, -5.32, 13.248], [-8.178, -11.302, 13.744], [-8.172, -9.324, 13.765], [-4.004, -8.758, 13.81], [-3.994, -11.83, 13.807], [-4.013, -1.866, 13.832], [-8.185, -6.245, 13.873], [-3.999, -6.805, 13.844], [-3.988, -3.781, 13.867], [-8.196, -1.259, 13.91], [-8.188, -4.392, 14.013], [-1.994, -0.274, 14.439], [-10.333, -10.334, 14.446], [-6.172, -7.826, 14.46], [-2.002, -5.296, 14.522], [-6.162, -2.815, 14.528], [-4.65, -0.296, 15.753], [-8.84, -2.791, 15.832], [-4.661, -5.307, 15.837], [-8.836, -7.832, 15.801], [-4.665, -10.311, 15.742], [-7.442, -10.32, 15.84], [-7.451, -0.28, 15.89], [-3.28, -2.8, 15.912], [-7.458, -5.327, 15.968], [-3.282, -7.812, 15.902], [-1.901, -0.287, 17.188], [-6.083, -2.805, 17.22], [-1.908, -5.313, 17.236], [-6.082, -7.816, 17.206], [-10.251, -10.31, 17.185], [-8.172, -11.556, 17.838], [-8.18, -1.534, 17.869], [-4.008, -4.047, 17.888], [-8.191, -6.594, 17.894], [-4.013, -9.073, 17.853], [-4.004, -1.541, 17.86], [-8.19, -4.058, 17.894], [-4.009, -6.577, 17.888], [-8.177, -9.078, 17.855], [-4.01, -11.55, 17.846], [-6.072, -0.282, 18.488], [-1.903, -2.793, 18.531], [-6.079, -5.316, 18.546], [-10.257, -7.825, 18.529], [-6.079, -10.316, 18.506], [-4.661, -2.792, 19.948], [-8.843, -5.314, 19.954], [-4.668, -7.814, 19.942], [-8.837, -10.325, 19.931], [-0.469, -0.29, 19.929], [-3.265, -0.288, 19.826], [-7.449, -2.803, 19.828], [-3.284, -5.303, 19.856], [-7.458, -7.828, 19.851], [-11.625, -10.309, 19.813]]}, "structure_relaxed_in_r2scan": {"lattice_angstrom": [[-8.351, 0.0, 0.0], [-4.176, -12.527, 0.0], [0.082, -4.511, 36.91]], "species": ["Ta", "Ta", "Ta", "Ta", "Ta", "B", "B", "B", "B", "B", "B", "B", "B", "B", "B", "Ta", "Ta", "Ta", "Ta", "Ta", "Ga", "Ta", "Ta", "Ta", "Ta", "Ta", "Ta", "Ta", "Ta", "Ta", "Ga", "Ga", "As", "Ga", "Ga", "Sb", "Sb", "Sb", "Sb", "Sb", "Sb", "Ga", "Ga", "Ga", "Ga", "Ga", "Ga", "As", "As", "As", "As", "As", "As", "Ga", "Ga", "Ga", "Ga", "Ga", "Ga", "Sb", "Sb", "Sb", "Sb", "Sb", "Sb", "Ga", "Ga", "Ga", "Ga", "Ga", "Ga", "As", "As", "As", "As", "As", "As", "Ga", "Ga", "Ga", "Ga", "Ga", "Ga", "Sb", "Sb", "Sb", "Sb", "Sb", "Sb", "Ga", "Ga", "Ga", "Ga", "Ga", "Ga", "As", "As", "As", "As", "As", "As", "Ga", "Ga", "Ga", "Ga", "Ga", "Ga", "Sb", "Sb", "Sb", "Sb", "Sb", "Sb", "Ga", "Ga", "Ga", "Ga", "Ga", "Ga", "Ga", "As", "As", "As", "As", "As", "Ta", "Ta", "Ta", "Ta", "Ta", "Ta", "As", "Ta", "Ta", "Ta", "Ta", "Ta", "Ta", "Ta", "Ta", "B", "B", "B", "B", "B", "B", "B", "B", "B", "B", "Ta", "Ta", "Ta", "Ta", "Ta", "Ta", "Ta", "Ta", "Ta", "Ta", "Ta", "Ta", "Ta", "Ta", "Ta", "Ta", "Ta", "Ta", "Ta", "Ta", "B", "B", "B", "B", "B", "B", "B", "B", "B", "B", "Ta", "Ta", "Ta", "Ta", "Ta", "Ta", "Ta", "Ta", "Ta", "Ta", "Ta", "Ta", "Ta", "Ta", "Ta"], "cartesian_positions_angstrom": [[-10.22, -8.341, -15.717], [-6.102, -5.828, -15.691], [-6.108, -10.852, -15.678], [-1.938, -3.341, -15.693], [-6.109, -0.828, -15.683], [-4.056, -7.212, -15.141], [-4.058, -9.46, -15.143], [-4.075, -4.356, -15.038], [-4.069, -2.326, -15.04], [-8.248, -1.84, -15.042], [-4.079, -12.336, -15.038], [-8.205, -6.901, -15.029], [-8.21, -9.773, -15.025], [-8.237, -4.812, -15.021], [-8.239, -11.876, -15.016], [-2.034, -0.854, -14.356], [-6.21, -3.318, -14.354], [-6.129, -8.338, -14.358], [-10.364, -10.82, -14.348], [-10.362, -5.866, -14.343], [-3.299, -8.348, -13.288], [-3.409, -3.355, -13.024], [-7.58, -0.808, -13.022], [-7.532, -5.855, -12.982], [-7.538, -10.837, -12.979], [-8.956, -8.34, -13.185], [-4.682, -5.903, -13.123], [-4.683, -10.79, -13.128], [-4.754, -0.85, -13.153], [-8.936, -3.316, -13.162], [-2.053, -0.764, -11.767], [-6.228, -3.402, -11.762], [-6.518, -8.357, -11.845], [-10.263, -11.271, -11.713], [-1.918, -5.417, -11.707], [-8.222, -6.18, -10.224], [-4.24, -2.113, -10.408], [-8.426, -2.072, -10.414], [-8.218, -10.524, -10.219], [-4.165, -6.164, -10.359], [-4.164, -10.543, -10.362], [-8.341, -8.35, -8.704], [-4.086, -8.355, -8.818], [-8.396, -4.123, -8.622], [-8.404, -12.584, -8.624], [-4.177, -4.172, -8.652], [-12.529, -12.539, -8.66], [-10.418, -8.35, -7.318], [-2.113, -4.154, -7.237], [-6.209, -8.353, -7.37], [-6.272, -4.137, -7.267], [-10.47, -12.55, -7.236], [-6.275, -12.569, -7.274], [-10.441, -10.42, -5.91], [-10.44, -6.283, -5.908], [-6.259, -10.427, -5.934], [-6.258, -6.282, -5.932], [-6.265, -2.092, -5.875], [-2.09, -2.084, -5.876], [-8.351, -10.439, -4.326], [-8.351, -6.264, -4.326], [-4.176, -10.439, -4.326], [-4.176, -6.264, -4.326], [-4.176, -2.088, -4.326], [-8.351, -2.088, -4.326], [-8.351, -8.351, -2.748], [-8.351, -4.176, -2.748], [-4.176, -8.351, -2.748], [-4.176, -4.176, -2.748], [-8.351, -12.527, -2.748], [0.0, 0.0, -2.748], [-10.439, -8.351, -1.374], [-2.088, -4.176, -1.374], [-6.264, -8.351, -1.374], [-6.264, -4.176, -1.374], [-10.439, -12.527, -1.374], [-6.264, -12.527, -1.374], [-10.439, -10.439, 0.0], [-10.439, -6.264, 0.0], [-6.264, -10.439, 0.0], [-6.264, -6.264, 0.0], [-6.264, -2.088, 0.0], [-2.088, -2.088, 0.0], [-8.351, -10.439, 1.579], [-8.351, -6.264, 1.579], [-4.176, -10.439, 1.579], [-4.176, -6.264, 1.579], [-4.176, -2.088, 1.579], [-8.351, -2.088, 1.579], [-8.351, -8.351, 3.158], [-8.351, -4.176, 3.158], [-4.176, -8.351, 3.158], [-4.176, -4.176, 3.158], [-8.351, -12.527, 3.158], [0.0, 0.0, 3.158], [-10.439, -8.351, 4.531], [-2.088, -4.176, 4.531], [-6.264, -8.351, 4.531], [-6.264, -4.176, 4.531], [-10.439, -12.527, 4.531], [-6.264, -12.527, 4.531], [-10.444, -10.443, 5.857], [-10.418, -6.261, 5.901], [-6.285, -10.416, 5.94], [-6.146, -6.264, 5.919], [-6.33, -2.09, 5.901], [-2.124, -2.101, 5.96], [-4.132, -10.431, 7.469], [-8.284, -6.162, 7.412], [-8.43, -10.445, 7.514], [-4.077, -6.315, 7.589], [-4.286, -2.108, 7.524], [-8.369, -2.178, 7.572], [-0.044, -0.001, 9.045], [-8.471, -8.222, 9.0], [-8.35, -12.547, 9.173], [-4.25, -4.181, 9.211], [-3.946, -8.472, 9.24], [-8.414, -4.255, 9.258], [-6.275, -11.455, 10.266], [-6.395, -9.077, 10.203], [-10.467, -12.087, 10.485], [-2.547, -2.766, 10.602], [-5.916, -5.538, 10.666], [-10.13, -7.093, 10.659], [-8.807, -10.295, 11.758], [-4.647, -7.758, 11.787], [-0.51, -0.315, 11.807], [-8.747, -5.01, 11.851], [-4.93, -2.969, 11.894], [-3.424, -0.437, 11.948], [-7.56, -2.489, 11.845], [-11.639, -10.265, 12.001], [-7.65, -7.668, 11.98], [-3.292, -5.258, 11.996], [-6.001, -10.3, 12.995], [-6.039, -0.378, 13.063], [-1.763, -2.81, 13.121], [-10.228, -7.831, 13.174], [-6.015, -5.353, 13.253], [-8.167, -11.33, 13.76], [-8.158, -9.324, 13.789], [-4.005, -8.809, 13.82], [-3.986, -11.839, 13.812], [-4.035, -1.891, 13.818], [-8.182, -6.274, 13.874], [-3.994, -6.774, 13.848], [-3.992, -3.831, 13.854], [-8.205, -1.291, 13.939], [-8.187, -4.38, 14.006], [-1.974, -0.291, 14.432], [-10.31, -10.367, 14.458], [-6.145, -7.848, 14.454], [-1.994, -5.321, 14.496], [-6.155, -2.874, 14.526], [-4.673, -0.328, 15.713], [-8.87, -2.818, 15.793], [-4.678, -5.337, 15.808], [-8.854, -7.848, 15.758], [-4.678, -10.341, 15.71], [-7.465, -10.34, 15.862], [-7.459, -0.305, 15.91], [-3.303, -2.824, 15.902], [-7.482, -5.349, 15.972], [-3.303, -7.841, 15.902], [-1.85, -0.316, 17.157], [-6.034, -2.825, 17.201], [-1.845, -5.336, 17.209], [-6.022, -7.844, 17.189], [-10.189, -10.341, 17.169], [-8.157, -11.832, 17.817], [-8.164, -1.8, 17.856], [-3.988, -4.299, 17.87], [-8.167, -6.852, 17.856], [-3.995, -9.338, 17.823], [-3.986, -1.333, 17.826], [-8.17, -3.844, 17.862], [-3.983, -6.362, 17.864], [-8.165, -8.861, 17.846], [-3.993, -11.339, 17.829], [-6.124, -0.311, 18.488], [-1.95, -2.819, 18.517], [-6.117, -5.339, 18.531], [-10.302, -7.851, 18.509], [-6.127, -10.346, 18.494], [-4.67, -2.825, 19.817], [-8.854, -5.338, 19.797], [-4.681, -7.845, 19.801], [-8.845, -10.349, 19.808], [-0.489, -0.318, 19.797], [-3.27, -0.322, 19.903], [-7.467, -2.842, 19.924], [-3.292, -5.34, 19.943], [-7.47, -7.849, 19.936], [-11.636, -10.328, 19.909]]}}], "notes_on_the_results": {"notes": ["in cell 1 the two interfaces together are rich in the semiconductor's anions, as the search could choose among a face's endings and add atoms; a real contact with fewer to draw on could have another barrier", "at electron barriers under 0.19 eV the Fermi level is inside r²SCAN's own conduction band, whose electrons may hold the barrier up", "the search could add or remove atoms at the chemical potentials given, as if from a reservoir, and the interface energy includes what that gained; had the two crystals been their only source, with pure elements left over or the alloy's proportions shifted, the same cells would give 1.68 J/m², or less if those elements reacted in turn", "along (001) this ordered alloy is a stack of pure planes, and the search tried only three of each face's four endings, so which parent compound's layer meets the contact, and a surplus of up to a plane, may come from that limit or from only a slight preference"]}, "run_times": ["structure search with the learned potential PET-MAD, 5 runs (132 to 207 atoms): 658 to 1,098 s each on 16 vCPUs (AMD EPYC).", "r²SCAN relaxation in our DFT code, 2 runs (132 to 136 atoms): 313 to 371 s each on 16 vCPUs (AMD EPYC).", "r²SCAN single point in our DFT code (136 atoms): 777 s on 16 vCPUs (AMD EPYC).", "r²SCAN single point in our DFT code (132 atoms): 232 s on 16 vCPUs (AMD EPYC).", "r²SCAN relaxation in our DFT code (195 atoms): 347 s on 60 vCPUs (AMD EPYC).", "r²SCAN single point in our DFT code (195 atoms): 146 s on 60 vCPUs (AMD EPYC)."]}